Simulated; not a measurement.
{"formula": "IrPtGa4", "space_group": "I4_1/amd", "property": "electric field gradients and quadrupole couplings", "method": {"name": "r²SCAN", "program": "dft", "known_error": "In our tests on 74 crystals, 83 quadrupole couplings of various elements lay typically 10% from the measured ones, and within 25% four times in five, though small ones can be far off."}, "notes": ["Spin–orbit coupling is left out, which can move the gradients at and beside Ir and Pt. In our tests it moved some heavy elements' by next to nothing, and Bi's in Bi₂Se₃ by over half."], "caution": "Some of these results are doubtful; see the notes after them.", "structure": {"origin_choice": 2, "cell": {"a": 5.909, "c": 11.828}, "sites": [["Ir", "4a", 0, 0.75, 0.125], ["Pt", "4b", 0, 0.25, 0.375], ["Ga", "16f", 0.2431, 0, 0]], "relaxed_in": "r²SCAN", "starting_structure": "a calculated one from the Alexandria database"}, "values": {"sites": null}, "ground_state": {"method": "r²SCAN", "program": "dft", "energy_above_hull_meV_per_atom": 35, "magnetic_order": "none"}, "notes_on_the_results": {"notes": ["The gradients are for atoms at rest. Vzz is the tensor's principal value of largest size, in 10²¹ V/m², and η its asymmetry. C_Q is the size of eQVzz/h, for ¹⁹¹Ir, which has spin 3/2 and Q = +816 mb (Stone, IAEA, INDC(NDS)-0833, 2021). None is given as a value, since a gradient at Ir didn't settle.", "The gradient at Ir didn't settle, since its Vzz of about +0.57 changes by 0.90 on a coarser mesh of k-points.", "Vzz at other sites: Pt −0.14, Ga −3.32 (with η = 0.88, so of unsure sign). Vzz at Pt is unsure, since it changes much with the k-points.", "At another element's site that isn't called unsure, a coarser mesh of k-points may change the gradient by up to a quarter, or by 0.04 × 10²¹ V/m² where it is small.", "The remaining notes are on the crystal's structure and ground state.", "The crystal's relaxation began in space group Fddd with 12 atoms in the primitive cell, and ended within 0.03 Å of the higher symmetry of space group I4_1/amd."]}, "run_times": {"this_property": ["r²SCAN single point with electric field gradients (12 atoms, 972 k-points, 800 eV cutoff): 71 s on 16 vCPUs (AMD EPYC).", "r²SCAN single point with electric field gradients (12 atoms, 432 k-points, 800 eV cutoff): 2.4 min on 4 vCPUs (AMD EPYC).", "Together these used 29 vCPU-minutes."]}}